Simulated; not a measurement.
{"formula": "Sr2V2O7", "space_group": "Cmc2_1", "property": "refractive index and optical absorption", "method": {"name": "r²SCAN by independent particles, moved to HSE06's gap, without excitons, local fields, phonons or spin–orbit coupling", "program": "dft", "known_error": "In our tests on 54 crystals with direct gaps over 1.2 eV, it missed the refractive index measured below the gap by 3% on average, while Abbe numbers were about a quarter too high, and absorption near the edge was often only half the measured."}, "notes": ["The onsets share the error of HSE06's gap. In our tests on 25 oxides of early transition metals to which it gave 2 to 4 eV, HSE06 missed the measured gap, mostly an edge of absorption, by 0.4 eV on average, and was usually too wide.", "Coordinates of k are in the reciprocal axes of the conventional cell.", "The remaining notes are on the crystal's structure and ground state.", "The gap in r²SCAN is typically 20 to 30% too narrow, by our tests."], "caution": "The crystal's structure or ground state is in some doubt; see the notes after the results.", "values": {"refractive_index_at_long_wavelengths": 2.23, "electronic_permittivity": 4.99, "refractive_index_at_589_nm": 2.35, "refractive_index_at_589_nm_by_polarisation": {"along a": 2.43, "along b": 2.31, "along c": 2.31}, "birefringence_at_long_wavelengths": 0.076, "birefringence_at_589_nm": 0.127, "abbe_number": 13, "onset_of_direct_absorption_at_1_per_μm_eV": 3.52, "onset_above_band_gap_eV": 0.71, "onset_of_direct_absorption_at_10_per_μm_eV": 3.76, "direct_absorption_at_589_nm_per_μm": 0, "efficiency_of_an_ideal_solar_cell_0.5_μm_thick_by_direct_absorption_percent": 0.9}, "structure": {"cell": {"a": 3.704, "b": 25.647, "c": 5.846}, "sites": [["Sr", "4a", 0, 0.0489, 0], ["Sr", "4a", 0, 0.1983, 0.3707], ["V", "4a", 0, 0.334, 0.4077], ["V", "4a", 0, 0.4333, 0.0029], ["O", "4a", 0, 0.0556, 0.5521], ["O", "4a", 0, 0.1532, 0.9677], ["O", "4a", 0, 0.2843, 0.6091], ["O", "4a", 0, 0.3005, 0.1673], ["O", "4a", 0, 0.3826, 0.8276], ["O", "4a", 0, 0.4047, 0.3032], ["O", "4a", 0, 0.4863, 0.811]], "relaxed_in": "r²SCAN", "starting_structure": "a guess, made by putting other elements into another crystal's structure, and relaxing or resizing it with learned potentials"}, "ground_state": {"method": "r²SCAN", "program": "dft", "energy_above_hull_meV_per_atom": 92, "magnetic_order": "none"}, "notes_on_the_results": {"notes": ["Every transition is moved up by 1.20 eV, which makes the least direct gap 3.51 eV, as in HSE06. The band gap in HSE06 is 2.81 eV, and without phonons nothing is absorbed between the two.", "The transition across r²SCAN's least direct gap, at the zone-boundary point k = (0.5, 0.5, 0), is weak: its Kane energy 2|p|²/m is 0.03 eV, as a mean over polarisations (0.01 along a, 0.04 along b and 0.03 along c). Several states lie at each end, and the Kane energy is summed over those at one end. The first transition at that point whose mean Kane energy is 1 eV or more lies 2.93 eV higher.", "The polarisations' onsets lie close together: their spread, from where one reaches 1 per μm to where all do, is 0.02 eV.", "Up to 11 eV, the mean ε₂, smoothed by 0.1 eV, has peaks of 6.4 at 3.9 eV, 6.0 at 4.9 eV, 4.7 at 7.2 eV and 4.8 at 8.4 eV.", "Sunlight (AM1.5G) offers 3.0 mA/cm² above the band gap of 2.81 eV, of which a film 500 nm thick on a mirror, with no reflection at its front, absorbs 0.4 by direct transitions. With only the radiative loss of a perfect absorber with that gap, a film's efficiency would be 0.9%. With so indirect a gap a real film also absorbs with a phonon's help, as silicon does, and could be far more efficient.", "The remaining notes are on the crystal's structure and ground state.", "The crystal lies 92 meV per atom above another structure of this formula, in space group P4_1."]}, "run_times": {"this_property": ["HSE06 single point (22 atoms, 48 k-points): 29 s on 16 vCPUs (AMD EPYC).", "r²SCAN single point with independent-particle optics (22 atoms, 80 k-points, 40-point k-mesh for the optics, 190 bands, k·p interpolation between the k-points): 2.0 min on 4 vCPUs (AMD EPYC).", "r²SCAN single point with independent-particle optics (22 atoms, 80 k-points, 1 k-point for the optics, 71 empty bands): 76 s on 4 vCPUs (AMD EPYC).", "Together these used 21 vCPU-minutes."]}}